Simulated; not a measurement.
{"molecule": "VBr2", "what": "How vanadium dibromide ionises, takes up an electron and breaks into ions, in the gas", "formula": "Br2V", "about": "Each species is calculated as one molecule in vacuum, in its lowest form found. Molecules are chosen to fill series, and some have never been made.", "series": ["The ions of MBr2, in the gas", "The ions of VX2, in the gas", "The ions of VBrₙ, in the gas", "Ions by the loss of Br from MBr2, in the gas", "Ions by the loss of X from VX2, in the gas", "Ions by the loss of Br from VBrₙ, in the gas"], "method": {"program": "PySCF 2.15.1, with density fitting. Our own code converges most of its orbitals, by direct minimisation, moves the atoms, and does some of its sums in a faster order.", "structures": "Relaxed in ωB97X-D3(BJ) and def2-TZVP (def2-SVP on C and H past 12 atoms), with core potentials beyond Kr, and with diffuse s and p functions for an anion. Differences of its forces gave the harmonic vibrations. Hirshfeld's charges and spins rest on spherical, spin-restricted Hartree–Fock atoms in their ground configurations, with fractional fillings.", "search": "A neutral's shapes, conformers and spins were searched with the learned potential OrbMol-v2, and then with DFT. Each ion was relaxed in its likely spins, first in def2-SVP, from the neutral's structure, from forms that the potential proposed and, with up to 8 atoms, from stretched and bent ones. It's the lowest form that any start reached, even if its bonds changed. Other isomers weren't searched for, and may lie lower.", "energies": "Differences of single points on those structures, with all electrons and scalar relativity (X2C), in x2c-TZVPPall with diffuse s, p and d functions (on H, x2c-TZVPall with a diffuse s). Each electronic state is the lowest found in ωB97X-D3(BJ), and the other methods start from it. Open shells are unrestricted, and so is a singlet where that was found to lower it. The main method is ωB97M-V, whose VV10 term is added after convergence, and B2GP-PLYP is a double hybrid. Each species has the spin that is lowest in ωB97M-V, unless all three other functionals put another lower. PBE0, and r²SCAN more so, tend to spread a hole or an extra electron too widely, which makes such ions too stable. An anion counts only if it holds its electron, in ωB97M-V and at its own structure, since the energy of one that doesn't depends on the basis.", "CCSD(T)": "On BHandHLYP's determinant of the same state, in x2c-QZVPPall with diffuse s to f functions (on H, x2c-TZVPPall with diffuse s and p). The empty orbitals are cut to the natural ones with fillings over about 10⁻⁴, and MP2 adds the rest. The valence is correlated, with the outer core of groups 1 to 12 and the filled d shell of groups 13 and 14. It isn't extrapolated to a complete basis.", "shared_terms": "Every method's value includes the same spin–orbit shift, from two-component X2C with Boettger's screening, in a split-valence basis, with 30% exact and 70% non-collinear Slater exchange, whose spin part is scaled where a transition metal's spin would otherwise change. In tests that scaling itself lowered a state by up to 0.14 eV (2% of an ionisation energy), and which states had it isn't recorded. The shift can also miss much of a degenerate level's lowering, which matters most in small radicals of heavy metals. Adiabatic values and thresholds are for 0 K, with the same unscaled zero-point energies. Vertical ones have none. An affinity is positive where the anion lies below the neutral.", "neutrals_whose_search_was_refined_in_PBE0-D3(BJ)_in_dft": ["VBr2", "VBr"]}, "checks_against_measurements": ["On 24 measured vertical ionisation energies of transition metals' compounds (d⁰ and d¹⁰ halides and oxides, metallocenes and two carbonyls), ωB97M-V is off by a mean of 0.22 eV (2.3%), which passes the limit of 5% that was set beforehand, as do its trends. It had no case like this one, so this counts as unchecked.", "On 23 measured adiabatic ionisation energies of transition metals' compounds (small oxides, carbonyls, Cp compounds and three monofluorides), ωB97M-V is off by a mean of 0.22 eV (2.9%), which passes the limit of 5% that was set beforehand, as do its trends. It had no case like this one, so this counts as unchecked.", "On 36 measured adiabatic electron affinities of transition metals' compounds (mostly oxides and carbonyls, with only two halides), ωB97M-V is off by a mean of 0.20 eV (9.8%), which passes the limit of 12% that was set beforehand, as do its trends. It had no case like this one, so this counts as unchecked.", "On 14 measured vertical detachment energies (two thirds of them of metal halides' closed-shell anions), ωB97M-V is off by a mean of 0.13 eV (2.7%), but that is too few to judge. It gave no value for 1 more. Its mean signed error is -2.0%, and its largest is 0.22 eV. Its differences between related molecules are 17% off, and 5 of the 5 that are clearly not zero have the right sign. The other methods' mean errors are PBE0-D3(BJ) 11.1% on 14, r²SCAN-D4 15.0% on 14, B2GP-PLYP-D3(BJ) 5.4% on 14, CCSD(T) 1.2% on 14.", "On 16 measured thresholds of dissociative ionisation (of halomethanes, three hydrides and three carbonyls), ωB97M-V is off by a mean of 0.25 eV (2.1%), which passes the limit of 3% that was set beforehand, as do its trends. It had no case like this one, so this counts as unchecked.", "Vertical affinities and the other thresholds have no check of their own."], "check_of_the_search": "120 of these molecules, of up to 25 atoms, were drawn at random and calculated again from other starts, with twice the search. Of 63 main-group ones, 59 kept their ionisation energies and adiabatic affinity within 0.05 eV (about 0.5% of an ionisation energy), and in 1 a value changed by over 0.2 eV or only one search found the ion. Of 57 with a transition metal, 54 kept their ionisation energies and adiabatic affinity within 0.05 eV (about 0.5% of an ionisation energy), and in none a value changed by over 0.2 eV or only one search found the ion.", "check_in_a_second_code": "Psi4 1.11 repeated ωB97M-V's single points for 56 small molecules drawn at random, from its own first guess and with no search for the electronic state. Of 99 adiabatic ionisation energies and affinities, 88 agree within 0.02 eV (about 0.2% of an ionisation energy, or 1% of an affinity), and 9 differ by over 0.1 eV. In 8 of those Psi4's total energies are the higher, as they would be if it stopped in a higher state. The median difference is 0.3 meV. ", "doubts": ["Some of these results are doubtful; see the notes after them."], "ionisation": {"vertical_ionisation_energy": {"eV": {"ωB97M-V": 9.36, "PBE0-D3(BJ)": 9.14, "r²SCAN-D4": 9.0, "B2GP-PLYP-D3(BJ)": 9.21, "CCSD(T)": 9.28}, "agreement": "They agree on its sign, and span 0.36 eV (4% of ωB97M-V's).", "of_which_eV": {"spin–orbit": -0.01}}, "adiabatic_ionisation_energy": {"eV": {"ωB97M-V": 9.02, "PBE0-D3(BJ)": 8.84, "r²SCAN-D4": 8.57, "B2GP-PLYP-D3(BJ)": 8.83, "CCSD(T)": 8.86}, "agreement": "They agree on its sign, and span 0.45 eV (5% of ωB97M-V's).", "of_which_eV": {"zero-point": 0.01, "spin–orbit": -0.01}}, "the_ion's_relaxation_from_the_neutral's_structure_in_ωB97M-V_eV": -0.35, "the_orbital_that_is_emptied_in_ωB97M-V": {"percent_on": {"V 3d": 64, "V 4s": 24, "Br 4p": 10}, "rms_radius_Å": 1.4, "without_that_electron_it_is_a": "triplet"}}, "attachment": {"vertical_electron_affinity": {"eV": {"ωB97M-V": 1.61, "PBE0-D3(BJ)": 1.69, "r²SCAN-D4": 1.63, "B2GP-PLYP-D3(BJ)": 1.61, "CCSD(T)": 1.55}, "agreement": "They agree on its sign, and span 0.14 eV (9% of ωB97M-V's).", "of_which_eV": {"spin–orbit": 0.02}}, "adiabatic_electron_affinity": {"eV": {"ωB97M-V": 1.78, "PBE0-D3(BJ)": 1.82, "r²SCAN-D4": 1.75, "B2GP-PLYP-D3(BJ)": 1.75, "CCSD(T)": 1.65}, "agreement": "They agree on its sign, and span 0.17 eV (10% of ωB97M-V's).", "of_which_eV": {"zero-point": 0.01, "spin–orbit": 0.02}}, "anion's_vertical_detachment_energy": {"eV": {"ωB97M-V": 1.97, "PBE0-D3(BJ)": 2.04, "r²SCAN-D4": 1.98, "B2GP-PLYP-D3(BJ)": 1.94, "CCSD(T)": 1.9}, "agreement": "They agree on its sign, and span 0.14 eV (7% of ωB97M-V's).", "of_which_eV": {"spin–orbit": 0.02}}, "the_ion's_relaxation_from_the_neutral's_structure_in_ωB97M-V_eV": -0.17, "the_extra_electron's_orbital_in_the_relaxed_anion_in_ωB97M-V": {"percent_on": {"V 3d": 88, "Br 4p": 10}, "rms_radius_Å": 1.3, "without_that_electron_it_is_a": "quartet"}}, "breaking": {"a_threshold_is": "The least energy that an electron has to bring, for two parts at rest in their lowest forms. An ion can appear later than that, since no barrier or rate of breaking is calculated, and attachment happens only at the molecule's resonances, which aren't calculated either. A negative threshold means that the step gives out energy. To break a bond into neutrals or an ion pair, an electron usually has to excite the molecule first, which can take several eV more than the energy given. Only the breaks that are listed were calculated, and another, such as one within a ligand or the loss of H2 or HX, may need less.", "breaks": [{"parts": [{"species": "VBr", "name": "vanadium monobromide", "spins": {"VBr": "quintet", "VBr⁺": "quartet", "VBr⁻": "quartet"}, "in_ωB97M-V_eV": {"adiabatic ionisation energy": 7.38, "adiabatic electron affinity": 1.22}}, {"species": "Br", "name": "bromine atom", "spins": {"Br": "doublet", "Br⁺": "triplet", "Br⁻": "singlet"}, "in_ωB97M-V_eV": {"adiabatic ionisation energy": 11.71, "adiabatic electron affinity": 3.23}}], "thresholds": [{"bond dissociation energy at 0 K": "VBr2 → VBr + Br", "eV": {"ωB97M-V": 3.98, "PBE0-D3(BJ)": 4.05, "r²SCAN-D4": 4.12, "B2GP-PLYP-D3(BJ)": 4.15, "CCSD(T)": 4.27}, "agreement": "They agree on its sign, and span 0.29 eV (7% of ωB97M-V's).", "of_which_eV": {"zero-point": -0.02, "spin–orbit": -0.15}}, {"dissociative ionisation": "e⁻ + VBr2 → VBr⁺ + Br + 2 e⁻", "eV": {"ωB97M-V": 11.36, "PBE0-D3(BJ)": 11.5, "r²SCAN-D4": 11.53, "B2GP-PLYP-D3(BJ)": 11.46, "CCSD(T)": 11.62}, "agreement": "They agree on its sign, and span 0.26 eV (2% of ωB97M-V's).", "of_which_eV": {"zero-point": -0.02, "spin–orbit": -0.16}, "dissociation_energy_of_VBr2⁺_into_these_in_ωB97M-V_eV": 2.34}, {"dissociative ionisation": "e⁻ + VBr2 → VBr + Br⁺ + 2 e⁻", "eV": {"ωB97M-V": 15.69, "PBE0-D3(BJ)": 15.8, "r²SCAN-D4": 15.94, "B2GP-PLYP-D3(BJ)": 15.82, "CCSD(T)": 15.95}, "agreement": "They agree on its sign, and span 0.26 eV (2% of ωB97M-V's).", "of_which_eV": {"zero-point": -0.02, "spin–orbit": -0.2}, "dissociation_energy_of_VBr2⁺_into_these_in_ωB97M-V_eV": 6.68}, {"dissociative attachment": "e⁻ + VBr2 → VBr⁻ + Br", "eV": {"ωB97M-V": 2.77, "PBE0-D3(BJ)": 3.05, "r²SCAN-D4": 3.21, "B2GP-PLYP-D3(BJ)": 2.96, "CCSD(T)": 2.96}, "agreement": "They agree on its sign, and span 0.44 eV (16% of ωB97M-V's).", "of_which_eV": {"zero-point": -0.03, "spin–orbit": -0.15}, "dissociation_energy_of_VBr2⁻_into_these_in_ωB97M-V_eV": 4.55}, {"dissociative attachment": "e⁻ + VBr2 → VBr + Br⁻", "eV": {"ωB97M-V": 0.75, "PBE0-D3(BJ)": 0.79, "r²SCAN-D4": 0.8, "B2GP-PLYP-D3(BJ)": 0.91, "CCSD(T)": 1.01}, "agreement": "They agree on its sign, and span 0.26 eV (35% of ωB97M-V's).", "of_which_eV": {"zero-point": -0.02, "spin–orbit": 0.0}, "dissociation_energy_of_VBr2⁻_into_these_in_ωB97M-V_eV": 2.53}, {"ion pair": "e⁻ + VBr2 → VBr⁺ + Br⁻ + e⁻", "eV": {"ωB97M-V": 8.13, "PBE0-D3(BJ)": 8.24, "r²SCAN-D4": 8.2, "B2GP-PLYP-D3(BJ)": 8.23, "CCSD(T)": 8.36}, "agreement": "They agree on its sign, and span 0.23 eV (3% of ωB97M-V's).", "of_which_eV": {"zero-point": -0.02, "spin–orbit": 0.0}}]}], "notes": ["In ωB97M-V the lowest dissociative ionisation here is e⁻ + VBr2 → VBr⁺ + Br + 2 e⁻, at 11.36 eV. It's the lowest in the other methods too.", "In ωB97M-V the lowest dissociative attachment here is e⁻ + VBr2 → VBr + Br⁻, at 0.75 eV. It's the lowest in the other methods too."]}, "structures": [{"species": "VBr2", "spin": "quartet", "⟨S²⟩_in_ωB97M-V": 3.76, "spins_relaxed": ["doublet", "quartet"], "in_ωB97X-D3(BJ)": {"parts": [{"part": "V", "count": 1, "Hirshfeld_charge_e": 0.42, "Hirshfeld_spin": 2.98}, {"part": "Br", "count": 2, "distances_Å": {"V–Br": 2.352}, "Hirshfeld_charge_e": -0.21, "Hirshfeld_spin": 0.01}], "angles_degrees": {"Br–V–Br": [180]}, "zero_point_energy_eV": 0.042, "harmonic_wavenumbers_cm⁻¹": "34 35 209 403", "atoms_Å": "V 0.000 0.000 0.000; Br -1.972 0.500 1.180; Br 1.972 -0.500 -1.180"}}, {"species": "VBr2⁺", "spin": "triplet", "⟨S²⟩_in_ωB97M-V": 2.06, "spins_relaxed": ["singlet", "triplet", "quintet"], "electronic_energies_of_other_low_spins_over_this_one_eV": {"singlet": {"ωB97M-V": 0.48, "PBE0-D3(BJ)": 0.45, "r²SCAN-D4": 0.43, "B2GP-PLYP-D3(BJ)": 0.4, "note": "This is a mixture of spins (⟨S²⟩ is 1.00 in ωB97M-V), so the pure singlet's gap may differ much. It's probably about twice as large."}}, "starts_relaxed": {"by the learned potential": 36, "by DFT": 17}, "in_ωB97X-D3(BJ)": {"parts": [{"part": "V", "count": 1, "Hirshfeld_charge_e": 0.75, "Hirshfeld_spin": 2.15}, {"part": "Br", "count": 2, "distances_Å": {"V–Br": 2.213}, "Hirshfeld_charge_e": 0.12, "Hirshfeld_spin": -0.08}], "angles_degrees": {"Br–V–Br": [118]}, "zero_point_energy_eV": 0.055, "harmonic_wavenumbers_cm⁻¹": "66 360 455", "atoms_Å": "V 0.000 0.000 0.000; Br -1.189 -0.129 1.862; Br 1.990 -0.968 -0.049"}}, {"species": "VBr2⁻", "spin": "quintet", "⟨S²⟩_in_ωB97M-V": 6.0, "spins_relaxed": ["singlet", "triplet", "quintet"], "electronic_energies_of_other_low_spins_over_this_one_eV": {"triplet": {"ωB97M-V": 0.32, "PBE0-D3(BJ)": 0.76, "r²SCAN-D4": 0.6, "B2GP-PLYP-D3(BJ)": 0.64}}, "starts_relaxed": {"by the learned potential": 36, "by DFT": 13}, "in_ωB97X-D3(BJ)": {"parts": [{"part": "V", "count": 1, "Hirshfeld_charge_e": -0.1, "Hirshfeld_spin": 3.85}, {"part": "Br", "count": 2, "distances_Å": {"V–Br": 2.488}, "Hirshfeld_charge_e": -0.45, "Hirshfeld_spin": 0.08}], "angles_degrees": {"Br–V–Br": [180]}, "zero_point_energy_eV": 0.035, "harmonic_wavenumbers_cm⁻¹": "38 63 161 305", "atoms_Å": "V 0.000 0.000 0.000; Br -2.077 0.529 1.262; Br 2.076 -0.529 -1.263"}}], "notes_on_the_results": {"doubts": ["In r²SCAN-D4, VBr⁺ slid away from the electronic state that it started in.", "The methods disagree on the spin of VBr⁻: the sextet is lower in PBE0-D3(BJ) and r²SCAN-D4, by up to 0.15 eV. The relaxed VBr⁻ is taken as the quartet in every method."]}, "run_times": ["ωB97X-D3(BJ) relaxations of a neutral species, with its vibrations, and its single points in four functionals and with spin–orbit coupling, and its ions at that structure, its Hartree–Fock orbitals and its dipole in small fields, in PySCF, 3 runs (1 to 3 atoms): 18 to 833 s each on 4 vCPUs (AMD EPYC).", "CCSD(T) in a quadruple-zeta basis, in PySCF, 6 runs (3 atoms): 170 to 416 s each on 8 vCPUs (AMD EPYC).", "search over the ions' shapes, conformers and spins, with the learned potential OrbMol-v2 (3 atoms): 19 s on 4 vCPUs (AMD EPYC).", "ωB97X-D3(BJ) relaxations of a cation, with its vibrations, and its single points in four functionals and with spin–orbit coupling, in PySCF, 3 runs (1 to 3 atoms): 17 to 1,814 s each on 4 vCPUs (AMD EPYC).", "ωB97X-D3(BJ) relaxations of an anion, with its vibrations, and its single points in four functionals and with spin–orbit coupling, in PySCF, 3 runs (1 to 3 atoms): 22 to 1,072 s each on 4 vCPUs (AMD EPYC).", "CCSD(T) in a quadruple-zeta basis, in PySCF, 6 runs (1 to 2 atoms): 13 to 257 s each on 4 vCPUs (AMD EPYC)."]}